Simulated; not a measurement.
{"formula": "HgBeS2", "space_group": "Pna2_1", "property": "point defect", "of": {"defect": "Li on Be's site"}, "method": {"name": "HSE06 supercell at one k-point, with the atoms held where r²SCAN left them after a search in PBEsol, and corrected for its size", "program": "VASP 6.6.1, with our DFT code for the band gap and the permittivities, and pydefect 0.10.1 for the correction"}, "notes": ["Charges from +1 to −1 were calculated, in a supercell of 64 atoms whose images lie 11.8 Å apart. There, at one mean-value k-point, away from Γ, VASP relaxed nine defect structures with PBEsol, and then, with r²SCAN, the best at each charge that the defect held. A relaxation stops, often at its first step in the second functional, once it is predicted to gain under 4 meV more in the first or 8 meV in the second, and that gain is counted. One that runs out of steps may have up to 50 meV left. The size correction (after Kumagai and Oba) uses a static permittivity of 12.7 to 13.5 by axis.", "VASP then ran HSE06 on three of the defect's structures and on the perfect cell, with the atoms held. Those are the states that were stable in r²SCAN or might become so, and the hybrid hasn't tested any other charge. The valence-band top is the perfect cell's highest level, moved by r²SCAN's step from its k-point to the true top, and the gap of 2.6 eV is HSE06's by our DFT code. These values leave out spin–orbit coupling, which hardly changes the ground state's gap.", "This Li has no valence electron left to give once the defect's charge is −1, so at +1 the further holes are on the host's atoms. Only the nearest neighbours are listed, so longer bonds may be left out.", "The remaining notes are on the crystal's structure and ground state.", "The gap in r²SCAN is typically 20 to 30% too narrow, by our tests."], "caution": "Some of these results are doubtful; see the notes after them.", "values": {"host_band_gap_eV": 2.58, "stable_charges": [1, -1], "transition_levels": [{"charges": "+1/-1", "above_valence_band_eV": 0.51, "below_conduction_band_eV": 2.07}]}, "structure": {"cell": {"a": 6.446, "b": 7.65, "c": 6.249}, "sites": [["Hg", "4a", 0.0867, 0.1249, 0], ["Be", "4a", 0.0701, 0.6254, 0.0065], ["S", "4a", 0.0507, 0.5936, 0.6683], ["S", "4a", 0.1122, 0.1553, 0.5956]], "relaxed_in": "r²SCAN", "starting_structure": "a calculated one from the Alexandria database"}, "ground_state": {"method": "r²SCAN", "program": "our DFT code", "energy_above_hull_meV_per_atom": 44, "magnetic_order": "none"}, "notes_on_the_results": {"notes": ["As the Fermi level rises through the gap, the defect's charge goes from +1 to −1. (+1/−1) lies 0.51 eV above the valence-band top and 2.07 eV below the conduction-band bottom. It takes more than one electron at once (negative U), and there the charge 0 lies 0.31 eV higher.", "Counting from the valence-band top, the study from r²SCAN's energies, in the same gap, has (+1/−1) at 0.46 eV.", "At a charge of −1, it has 4 S at 2.30 Å, where Be had 4 S at 2.11 to 2.13 Å. At a charge of +1, it has 4 S at 2.20 to 2.32 Å, where Be had 4 S at 2.11 to 2.13 Å, and lies 0.5 Å off the site, and 2 S atoms have moved 0.7 to 0.8 Å off their sites, and two S have formed a bond of 2.12 Å.", "HSE06 often makes so wide a gap too narrow, by a few tenths of an eV or, in the widest, by over 2 eV, so levels may lie further from one edge or both than is given, and one just inside the true gap may be missed."], "on_the_method": {"known_error": "Only two deep acceptors' levels were checked, which were 0.06 and 0.13 eV deeper than measured."}}, "run_times": {"this_property": ["Our DFT code, r²SCAN single point (16 atoms, 36 k-points): 13 s on 4 vCPUs (AMD EPYC).", "Our DFT code, HSE06 single point (16 atoms, 36 k-points): 59 s on 16 vCPUs (AMD EPYC).", "Our DFT code, r²SCAN single point with band energies (16 atoms, 64 k-points, bands at 4 k-points): 16 s on 4 vCPUs (AMD EPYC).", "Our DFT code, r²SCAN DFPT Γ-point phonons, permittivity and Born charges with their ground state (16 atoms, 54 k-points, further k-points of its own for the field's response): 54 s on 16 vCPUs (AMD EPYC).", "pydefect, finite-size charge corrections, 14 runs: 2 to 3 s each on 4 vCPUs, summing to 34 s.", "Its runs, timed or not, include those on the perfect crystal, and the semilocal search for the defect's structures."]}}